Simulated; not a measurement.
{"formula": "V5Ga", "space_group": "Cmmm", "property": "magnetocrystalline anisotropy and orbital moments", "method": {"name": "r²SCAN with spin–orbit coupling, in the projected form, by second variation, summed by tetrahedra", "program": "dft", "known_error": "On 20 ferromagnetic metals in our tests, given their measured structures and orders, it had the measured easy direction for 16 and the anisotropy constant within a factor of two for 10, but another order can reverse its sign. r²SCAN has no unique form for spins that can tilt. On 60 random magnets with small cells, in the DFT code but with smearing, older PAW data and coarser k-meshes, the spin–orbit part in its multicollinear form, which we trust less, differed from the projected form's by a median of 21%, and had the other sign for 6. In the projected form, second variation came within 10% of self-consistent runs for 56 of the 58 of those that had both."}, "notes": ["In the calculated order, spins are opposed in all of the V2–V3 pairs at 2.56 Å and in none of the V3–V3 pairs at 2.60 Å. An element's sites are numbered as they come in the structure. The real crystal's pattern can be another.", "The anisotropy is for 0 K, and includes the dipolar energy. We haven't tested the orbital moments against measurements.", "The remaining notes are on the crystal's structure and ground state.", "r²SCAN can give a metal moments that are too large, or that the real one lacks, and can choose the wrong order."], "caution": "The crystal's structure or ground state is in some doubt; see the notes after the results.", "values": {"anisotropy_constant_MJ_per_m3": 0.017, "anisotropy_energy_meV_per_magnetic_atom": 0.0021, "easy_axis": "a", "hard_axis": "c", "direction_is_clear_of_the_k_point_error": true, "orbital_moments_μB": {"spins along a": {"V2": -0.015, "V3": -0.012}, "spins along b": {"V2": -0.013, "V3": -0.013}}}, "structure": {"cell": {"a": 4.313, "b": 8.917, "c": 4.285}, "sites": [["V", "2a", 0, 0, 0], ["V", "4i", 0, 0.3261, 0], ["V", "4j", 0, 0.1689, 0.5], ["Ga", "2c", 0.5, 0, 0.5]], "relaxed_in": "r²SCAN", "starting_structure": "a calculated one from the Alexandria database"}, "ground_state": {"method": "r²SCAN", "program": "dft", "energy_above_hull_meV_per_atom": 74, "magnetic_order": "antiferromagnetic"}, "notes_on_the_results": {"notes": ["Spin–orbit coupling is added to the collinear state by second variation. In r²SCAN the spin moments within atomic spheres are V2 ±0.91, V3 ±1.00 μB.", "The easiest direction is a. Spins along b cost 0.0021 meV per magnetic atom more, and along c, the hardest, 0.0149. The barrier between the first two is K = 0.0166 MJ/m³, to within about 0.0018 from the k-points and how they are summed.", "In meV per magnetic atom, the energy along b less that along a is made of −0.0024 from spin–orbit coupling in second variation with smearing, −0.0003 from removing the smearing and +0.0048 from the dipolar fields between the atoms (without a sample's shape). Half the change in each element's spin–orbit energy is V −0.0011, Ga −0.0014. That splits what two elements cause together equally between them, and would add up to the first part if second order were exact.", "Orbital moments are means over a site's atoms, projected on orthogonalised (Löwdin) atomic orbitals, in second variation, and positive where parallel to the atom's spin.", "The dipolar part is summed over the spin density of the run without spin–orbit coupling. It leaves out each atom's field on itself, taking an atom to be all the points that lie nearest to it. With touching spheres as the atoms, it would be +0.0050 meV per magnetic atom, in place of +0.0048.", "In its projected form, r²SCAN sees the spin density only along the direction that is being tested, so a tilt of the spins away from that direction has no exchange field.", "The finest k-mesh has 1,728 points. The directions' energies are summed on it by tetrahedra, which have no smearing but converge more slowly with the k-mesh. The density, the spin and orbital moments and the elements' shares have a Gaussian smearing of 0.1 eV. The PAW data and the cutoff, of 429 eV, are the defaults of the DFT code.", "The remaining notes are on the crystal's structure and ground state.", "Another structure of this formula, one from Alexandria in space group Cmmm too but with its atoms arranged differently, lies 48 meV per atom below the crystal."]}, "run_times": {"this_property": ["r²SCAN single point (12 atoms, 216 k-points, spin-polarised): 25 s on 4 vCPUs (Intel Xeon).", "NumPy and SciPy, dipolar sum over the spin density: 4 s on 4 vCPUs (Intel Xeon).", "r²SCAN single point with force-theorem magnetic anisotropy, continued from the converged state (12 atoms, 216 k-points, 1,728-point k-mesh for the non-self-consistent bands, spin-polarised): 3.5 min on 4 vCPUs (Intel Xeon).", "Together these used 16 vCPU-minutes."]}}